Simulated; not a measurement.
{"formula": "Nb3VS6", "space_group": "P6_322", "property": "surface energy and work function", "of": {"face": "(1 0 -1 0)", "termination": "half a plane of Nb2S4, with Nb2VS4 at 1.67 Å beneath it as cut"}, "method": {"name": "r²SCAN on a slab", "program": "dft", "known_error": "In our r²SCAN tests on four faces of Fe and Ni, work functions were 0.25 to 1.0 eV too low, and Fe's mean surface energy matched measurement; other magnets' are untested."}, "notes": ["Those differ slightly, which adds to the error of any difference between the runs, and can by itself fail a check.", "The slab was started in the crystal's magnetic order, and no other was tried at the face.", "The surface stress is rough: in our test on one face of a metal, it went from 0.8 to 1.9 N/m with the mesh and the thickness.", "The moments are sizes, for each element's outermost atoms, however deep those lie. Each is within a sphere whose radius is about 0.4 of its atom's shortest bond, so a change in that bond at the face changes the value by that alone.", "The cut leaves half of one plane on each side, and a face that ends in a whole plane can have very different values.", "The slab is bare and stoichiometric. A learned potential (PET-OMat) chose its cut and starting positions, from which r²SCAN relaxed it. A reconstruction may have been missed, and no other thickness was tried.", "The remaining notes are on the crystal's structure and ground state.", "r²SCAN can give a metal moments that are too large, or that the real one lacks, and can choose the wrong order."], "caution": "The crystal's structure or ground state is in some doubt; see the notes after the results.", "structure": {"cell": {"a": 5.8, "c": 12.218}, "sites": [["Nb", "2a", 0, 0, 0], ["Nb", "4f", "1/3", "2/3", 0.5024], ["V", "2c", "1/3", "2/3", 0.25], ["S", "12i", 0.0032, 0.3346, 0.372]], "relaxed_in": "r²SCAN", "starting_structure": "a calculated one from the Materials Project", "slab": {"atoms": 60, "thickness_A": 15.1, "surface_cell": {"a": 5.8, "b": 12.22, "gamma": 90.0}}}, "values": {"surface_energy_J_per_m2": 1.66, "work_function_eV": 4.44, "tensile_surface_stress_averaged_over_directions_N_per_m": 0.1, "outer_atoms_move_out_from_slab_middle_A": {"S": 0.05, "Nb": -0.25}, "moment_within_spheres_of_topmost_atoms_μB": {"V": 1.92}, "their_moment_within_spheres_in_the_crystal_μB": {"V": 1.8}}, "ground_state": {"method": "r²SCAN", "program": "dft", "energy_above_hull_meV_per_atom": 0, "magnetic_order": "antiferromagnetic", "kind_of_order_is_decided_in_this_method": false}, "notes_on_the_results": {"notes": ["The cut breaks 11.3 Nb–Nb (3.35 Å), 11.3 Nb–S (2.48 to 2.49 Å) and 2.8 V–S (2.43 Å) bonds per nm², for the two new faces together.", "Another cut of this face gives 1.66 J/m², as the mean of its two sides.", "The remaining notes are on the crystal's structure and ground state.", "The magnetic order is undecided, since the lowest states are too close to rank with confidence.", "The ground state's bands, in r²SCAN, touch or overlap only slightly, and that functional can close a real gap."]}, "run_times": {"this_property": ["The learned potential PET-OMat, first guess at the structure, which DFT may not use (20 atoms): 11 s on 4 vCPUs (AMD EPYC).", "The learned potential PET-OMat, screening and relaxations of candidate slabs, 4 runs: from 44 s (at most 96 atoms, 1 face) to 2.9 min (at most 96 atoms, 8 faces) on 16 vCPUs, summing to 8.0 min.", "r²SCAN relaxation in a fixed cell, 6 runs (spin-polarised, cell with vacuum): from 36 s (20 atoms, 49 k-points, 4 steps) to 8.0 min (60 atoms, 21 k-points, 7 steps) on 16 vCPUs (AMD EPYC), summing to 27 min.", "r²SCAN single point, 9 runs (spin-polarised): from 40 s (20 atoms, 100 k-points, cell with vacuum) to 8.8 min (60 atoms, 40 k-points, cell with vacuum) on 16 vCPUs (AMD EPYC), summing to 34 min.", "r²SCAN single point (60 atoms, 50 k-points, spin-polarised, cell with vacuum): 62 min on 16 vCPUs (AMD EPYC).", "Together these used 35 vCPU-hours.", "These runs were for 6 cuts of its faces together."]}}